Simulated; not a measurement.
{"title": "Electromigration: the electrons' wind on dissolved W as it jumps into a vacancy of Ta", "method": "Plane-wave PAW DFT, at 570 eV with a Fermi–Dirac smearing of 0.1 eV and no spin–orbit coupling, in a cell of 64 sites at the cold lattice. r²SCAN relaxed this named jump's ends, from shaken starts, and its path, by a nudged elastic band of five images, and searched its start and top for lower electronic states. Other routes through the crystal weren't searched here. On a spline through that band, and with no further relaxation, 11 images (half of them by symmetry) gave self-consistent Hamiltonians on 5×5×5 k-points, which the program projected on s, p and d orbitals on 2×2×2. The highest energy is that of a parabola through the top three. The wind is from our own script, and not from that program. It sets each Hamiltonian into the infinite crystal, solves for the scattered waves at the Fermi level (broadened by 0.06 eV) to all orders, fills them as a current would with one relaxation time for all, and sums their work on the atom and its yielding neighbours. Between images it interpolates the Hamiltonians by a cubic, and takes more points of that wherever the force peaks. PBEsol, RPBE and LAK take the same path, scaled to each one's own volume of the crystal, and start from the same spin state. This is a jump in the bulk, whereas atoms in a thin line mostly move along its boundaries and faces. LAK's energies aren't given.", "our tests": "From cells of 64 sites to ones of 108 or 125, r²SCAN's K changed by 1 to 11% for the own atoms of Al, Cu and Mo, by 9 µΩ·cm (over half of a value near zero) for Rh's, and by 40% for Ni in NiAl. From about 100 sites to twice as many, it changed by 7% for that jump and by 4% for one of Al in CuAl2. Twice as many images changed it by 2% or less for Mn in Cu and Nb in Al3Nb, by 3 and 12 µΩ·cm (17% and nearly all, of values near zero) for Ir in IrAl and Rh in RhSi, and by 6 to 48% for Co in Cu, Rh, Ir, W and Co2Si, whose electronic state seems to switch on the way. A band of 11 images changed it by at most 5% in five crooked jumps, and twice the broadening raised Mo's by 11%. On unrelaxed jumps in PBEsol, a rough second route through the program's own linear response gave the force at the top within about 15% in Cu and Al and 35% in Mo. The single relaxation time is untested, and matters most where electrons and holes nearly cancel.", "lab check": "This method missed its lab check. Against 14 firmly measured effective charges times resistivities, nearly all in noble or simple metals, the main method had the wrong sign in 1 (sodium, whose cold cell distorted), and erred by a factor of 1.7 on average, with a wrong sign counted as tenfold. Against 14 less certain ones it had the wrong sign in 4, and the factor was 3.3. In transition metals its sign was wrong in 3 of 4. Most measurements include the direct force, and laboratories differ severalfold. We found none for Ru, Mo, Rh, Ir, W or a compound.", "host": {"formula": "Ta", "structure": "bcc", "space group": "Im-3m (229)", "a, b and c in r²SCAN, Å": [3.305, 3.305, 3.305]}, "jump": {"sites": "from the Ta site to another", "length, Å": 2.86, "in units of a, b and c": [0.5, 0.5, 0.5]}, "result": {"about": "K is the current's work over the whole jump, divided by the jump's length, the charge e and the current density. It's negative where the atom is pushed along the electrons' flow, towards the anode, and K over the metal's resistivity is the wind's part of this jump's effective charge Z*. The field's direct force isn't in it. An element's measured Z* combines all the jumps that carry it through the crystal, and a solute's also has the flow of vacancies around it.", "the wind's coefficient K, in µΩ·cm, for a current along the jump": {"r²SCAN": 114, "PBEsol": 116, "RPBE": 115, "LAK": 78}, "K with the Fermi level 0.05 eV lower and higher, in r²SCAN": [108, 119], "direction": "As calculated, with the current along the jump, the wind pushes it against the electrons' flow in each method, and their range is 36% of their mean. K's real sign may be the opposite, since this method often had the wrong sign against the few, uncertain measurements in transition metals.", "the size of its mean force at 10 MA/cm², in r²SCAN, eV/µm": 0.11, "the highest energy over the start, with no current, eV": {"r²SCAN": 1.09, "PBEsol": 1.07, "RPBE": 0.98}, "rates": {"about": "The common logarithm of (kT/h) exp(−E/kT), per second, for this jump once the vacancy is there, with the highest energy as E. The prefactor is assumed, so it may be a power of ten or two off. In our tests, larger cells changed such barriers by up to 7%, or by up to about 2.5 powers of ten at 105 °C.", "105 °C": {"r²SCAN": -1.6, "PBEsol": -1.4, "RPBE": -0.2}, "400 °C": {"r²SCAN": 5.0, "PBEsol": 5.1, "RPBE": 5.8}}}, "along the path, in r²SCAN": {"the atom's progress along the jump at each image, Å": [0.01, 0.27, 0.56, 0.87, 1.16, 1.43, 1.7, 2.0, 2.3, 2.59, 2.85], "energy at each image, eV": [0.0, 0.18, 0.57, 0.91, 1.06, 1.09, 1.06, 0.91, 0.57, 0.18, 0.0], "K in each stretch between images, µΩ·cm": [35, 42, 84, 166, 246, 245, 166, 84, 42, 35], "its nearest atoms in r²SCAN, Å": {"at the start": ["3 Ta at 2.81", "3 Ta at 2.83", "1 Ta at 2.87", "2 Ta at 3.21", "1 Ta at 3.22", "3 Ta at 3.33"], "at the top": ["2 Ta at 2.75", "4 Ta at 2.76"]}, "the whole defect's resistivity, µΩ·cm per at.%": {"by our script, with Ziman's formula, along the jump": {"at the start": 7.41, "at the middle image": 11.7}, "at the start, as a mean over directions": {"by that formula": 7.22, "by the program's own solver, in r²SCAN": 7.01}}}, "series": ["The electrons' wind on dissolved W in conductors for wiring", "The electrons' wind on atoms that jump 2.86 Å into a vacancy of Ta"], "structures, in r²SCAN": {"crystal": {"primitive vectors, Å": [[-1.6527, 1.6527, 1.6527], [1.6527, -1.6527, 1.6527], [1.6527, 1.6527, -1.6527]], "atoms, Å": ["Ta 0 0 0"], "supercell, in primitive vectors": [[4, 0, 0], [0, 4, 0], [0, 0, 4]]}, "the jump's two sites, Å": [[0.0, 0.0, 0.0], [1.6527, 1.6527, 1.6527]], "the atom and its nearest at the start, from its first site": ["W 0.008 0.008 0.009", "Ta -1.616 -1.617 1.62", "Ta -1.615 1.62 -1.616", "Ta 1.62 -1.616 -1.615", "Ta 1.612 -1.688 1.61", "Ta -1.69 1.611 1.609", "Ta 1.611 1.609 -1.69", "Ta -1.651 -1.65 -1.65", "Ta 0.108 3.22 0.105", "Ta 0.104 0.107 3.221", "Ta 3.222 0.108 0.106", "Ta -3.322 -0.018 -0.018", "Ta -0.017 -3.323 -0.018", "Ta -0.018 -0.017 -3.323", "Ta 3.218 0.093 3.219", "Ta 0.09 3.218 3.219", "Ta 3.223 3.22 0.089"], "the atom and its nearest at the top, from its first site": ["W 0.826 0.826 0.826", "Ta 1.61 1.609 -1.696", "Ta 0.043 0.044 3.348", "Ta 1.61 -1.697 1.61", "Ta 3.35 0.044 0.044", "Ta -1.698 1.609 1.608", "Ta 0.043 3.35 0.043", "Ta 0.095 3.197 3.198", "Ta 1.558 -1.544 -1.545", "Ta -1.545 1.557 -1.546", "Ta 3.198 0.095 3.199", "Ta -1.549 -1.548 1.562", "Ta 3.202 3.201 0.091", "Ta 3.252 3.252 3.249", "Ta -1.599 -1.599 -1.597", "Ta 1.658 5.034 1.657", "Ta -0.005 -3.382 -0.004", "Ta 5.035 1.659 1.658", "Ta 1.657 1.657 5.036", "Ta -3.383 -0.006 -0.006", "Ta -0.004 -0.005 -3.383"]}, "run_times": ["r²SCAN relaxation of the perfect crystal (1 atoms): 8 s on 8 vCPUs (AMD EPYC).", "r²SCAN relaxations and nudged elastic band in the DFT code, in which at least one calculation stopped for want of memory (63 atoms): 6,033 s on 16 vCPUs (AMD EPYC).", "r²SCAN relaxations and nudged elastic band in the DFT code (63 atoms): 175 s on one H100.", "r²SCAN single points along a jump, with their models in local orbitals, in the DFT code (63 atoms): 2,600 s on 16 vCPUs (AMD EPYC 9755).", "PBEsol stresses of the perfect crystal, for its volume, in the DFT code (1 atoms): 8 s on 8 vCPUs (AMD EPYC).", "PBEsol single points along a jump, with their models in local orbitals, in the DFT code (63 atoms): 2,351 s on 16 vCPUs (AMD EPYC 9755).", "RPBE stresses of the perfect crystal, for its volume, in the DFT code (1 atoms): 8 s on 8 vCPUs (AMD EPYC).", "RPBE single points along a jump, with their models in local orbitals, in the DFT code (63 atoms): 934 s on 16 vCPUs (AMD EPYC 9R45).", "LAK stresses of the perfect crystal, for its volume, in the DFT code (1 atoms): 8 s on 8 vCPUs (AMD EPYC).", "LAK single points along a jump, with their models in local orbitals, in the DFT code (63 atoms): 2,677 s on 16 vCPUs (AMD EPYC 9755).", "r²SCAN residual resistivity in the DFT code (63 atoms): 400 s on 16 vCPUs (AMD EPYC 9755)."]}